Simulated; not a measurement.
{"material": "NaNbO₃/NaSbO₃ on NaNbO₃(001)", "family": "junctions of perovskite oxides", "design": {"substrate": "NaNbO3", "face": "001", "first": "NaNbO3", "second": "NaSbO3"}, "junction": "NaNbO₃/NaSbO₃ on NaNbO₃(001)", "structure": "perovskite", "substrate": "NaNbO₃", "face": "(001)", "method": {"program": "dft", "version": "0.2.0 for most permittivities and relaxations of superlattices", "settings": "PAW at 520 eV. Each layer is relaxed in r²SCAN as a strained bulk crystal. Its band edges are those of a dielectric-dependent hybrid, which is PBE0 with its share of exact exchange set once to the inverse of the layer's electronic permittivity in r²SCAN. r²SCAN adds the shifts from a finer k-mesh and from spin–orbit coupling. The potentials at the atoms of an r²SCAN superlattice line up the two layers, whose middles are held while the interfaces relax, and the barriers are the mean of its two interfaces'."}, "check_against_measurements": {"summary": "The barrier for holes was compared with five measured junctions (Schafranek et al., 2011; Treske et al., 2015; Baniecki et al., 2017; Kim et al., 2019; Hoffmann et al., 2026), which are too few for a verdict. Two of the five are photoemission values that their authors think 0.3 and 0.4 eV too small, and two more junctions were left out since laboratories disagree. Its mean error was 0.58 eV in a value, more than the measured values' mean size of 0.34 eV, and 0.43 eV in a change between two junctions, which beats predicting no change (0.73 eV) only through one of the five. Two barriers calculated as 1.1 eV were measured as 0.16 and 0.30 eV, and one calculated as −0.54 eV as 0.15 eV. HSE06, which hadn't been chosen beforehand, did better on the same five, with 0.37 eV in a value and 0.16 eV in a change. The barrier for electrons did worse than predicting no change, with a mean error of 1.2 eV on six junctions, whose values were derived from valence offsets and gaps, or from tunnelling fits that their authors call underestimates (Kim et al., 2017 and 2019; Cho et al., 2021). Alloys and the gaps are unchecked.", "properties": {"barrier for holes": {"bar": "missed, with too few cases, an error in a change of 0.43 eV, against a bar of 0.35 and 0.73 for predicting no change, and an error in a value of 0.58 eV, against a bar of 0.17", "least_change_taken_as_resolved": "0.75 eV"}}, "failed": {"barrier for electrons": "an error in a change of 0.83 eV, against a bar of 0.13 and 0.27 for predicting no change"}}, "warnings": "An alloy is one small ordered cell, the interfaces are undoped, and the atoms don't vibrate. Whether a layer could be grown, or would relax its strain, separate or take another structure, is untested. Each bulk layer keeps a centre of inversion, so a ferroelectric is calculated unpolarised. The superlattice's free planes can polarise. In five junctions with a titanate, barring their moves in the plane changed the r²SCAN line-up by up to 0.05 eV. Relaxed in the DFT code's r²SCAN, eleven alloys' lattice constants lay from 0.1% below to 0.8% above the interpolated ones, so an alloy's strains can be out by that much. Two B cations in equal amounts are in rock-salt order, whose gap may be far from a random alloy's. The layers share an AO plane at one interface and a BO₂ plane at the other, and the barriers are the mean of the two. Those planes leave no charge even where the cations' valences differ, so any electron gas is left out.", "definitions": "The barrier for electrons is the second layer's conduction edge less the first's, and that for holes is the first's valence edge less the second's. Of the four methods, the last is the result, and the only one that the check against measurements speaks of. The substrate only sets the lattice in the plane. Strain is positive under tension, against a lattice that in an alloy is interpolated linearly between calculated ones.", "barriers_from_the_first_layer_into_the_second_eV": {"r²SCAN": {"electrons": -0.64, "holes": 0.021}, "HSE06": {"electrons": -0.839, "holes": 0.186}, "dielectric-dependent hybrid": {"electrons": -0.69, "holes": 0.618}, "that hybrid with spin–orbit coupling": {"electrons": -0.667, "holes": 0.619}}, "calculated_alignment": "staggered (type II)", "layers": [{"material": "NaNbO₃", "is_an_ordered_model_of_an_alloy": false, "strains_along_the_cell_vectors_in_the_plane_percent": [0.0, 0.0], "principal_strains_in_the_plane_percent": [0.0, 0.0], "strain_along_the_growth_percent": 0.15, "mean_bonds_A": {"Nb–O": 1.984}, "mean_B_O_B_angles_degrees": {"in the plane": 156.2, "across the plane": 157.5}, "electronic_permittivity_r2scan": 5.57, "share_of_exact_exchange": 0.18, "orbitals_of_the_edges_r2scan": {"valence": {"O 2p": 0.995}, "conduction": {"O 2p": 0.02, "Nb 4d": 0.98}}, "gap_eV": {"r²SCAN": 2.491, "HSE06": 3.401, "dielectric-dependent hybrid": 3.551, "that hybrid with spin–orbit coupling": 3.531}, "structure_before_relaxing_A": {"symbols": ["O", "O", "O", "O", "O", "O", "O", "O", "O", "O", "O", "O", "Nb", "Nb", "Nb", "Nb", "Na", "Na", "Na", "Na"], "cell": [[5.492, 0.0, 0.0], [0.0, 5.492, 0.0], [0.0, 0.0, 7.767]], "positions": [[1.2357, 1.5103, -0.194172], [3.9817, 1.2357, 0.194172], [1.5103, 4.2563, -0.194172], [4.2563, 3.9817, 0.194172], [0.274605, 0.0, 1.94175], [2.471395, 2.746, 1.94175], [1.2357, 1.5103, 4.077672], [3.9817, 1.2357, 3.689328], [1.5103, 4.2563, 4.077672], [4.2563, 3.9817, 3.689328], [-0.274605, 0.0, 5.82525], [3.020605, 2.746, 5.82525], [0.0, 0.0, 0.0], [2.746, 2.746, 0.0], [0.0, 0.0, 3.8835], [2.746, 2.746, 3.8835], [2.746, 0.0, 1.94175], [0.0, 2.746, 1.94175], [2.746, 0.0, 5.82525], [0.0, 2.746, 5.82525]]}, "structure_after_relaxing_A": {"symbols": ["O", "O", "O", "O", "O", "O", "O", "O", "O", "O", "O", "O", "Nb", "Nb", "Nb", "Nb", "Na", "Na", "Na", "Na"], "cell": [[5.492, 0.0, 0.0], [0.0, 5.492, 0.0], [0.0, 0.0, 7.778423]], "positions": [[1.157296, 1.586219, 7.504039], [3.903296, 1.159781, 0.274384], [1.588704, 4.332219, 7.504039], [4.334704, 3.905781, 0.274384], [0.378825, 0.0788, 1.944606], [2.367175, 2.8248, 1.944606], [1.157296, 1.586219, 4.163596], [3.903296, 1.159781, 3.614827], [1.588704, 4.332219, 4.163596], [4.334704, 3.905781, 3.614827], [5.113175, -0.0788, 5.833817], [3.124825, 2.6672, 5.833817], [0.0, 0.0, 0.0], [2.746, 2.746, 0.0], [0.0, 0.0, 3.889212], [2.746, 2.746, 3.889212], [2.76363, -0.13795, 1.944606], [-0.01763, 2.60805, 1.944606], [2.72837, 0.13795, 5.833817], [0.01763, 2.88395, 5.833817]]}}, {"material": "NaSbO₃", "is_an_ordered_model_of_an_alloy": false, "strains_along_the_cell_vectors_in_the_plane_percent": [1.22, 1.22], "principal_strains_in_the_plane_percent": [1.22, 1.22], "strain_along_the_growth_percent": -0.33, "mean_bonds_A": {"Sb–O": 1.99}, "mean_B_O_B_angles_degrees": {"in the plane": 153.0, "across the plane": 150.7}, "electronic_permittivity_r2scan": 3.98, "share_of_exact_exchange": 0.251, "orbitals_of_the_edges_r2scan": {"valence": {"O 2p": 0.998}, "conduction": {"O 2s": 0.173, "O 2p": 0.448, "Sb 5s": 0.316, "Na 3s": 0.061}}, "gap_eV": {"r²SCAN": 1.872, "HSE06": 2.747, "dielectric-dependent hybrid": 3.478, "that hybrid with spin–orbit coupling": 3.483}, "structure_before_relaxing_A": {"symbols": ["O", "O", "O", "O", "O", "O", "O", "O", "O", "O", "O", "O", "Sb", "Sb", "Sb", "Sb", "Na", "Na", "Na", "Na"], "cell": [[5.492, 0.0, 0.0], [0.0, 5.492, 0.0], [0.0, 0.0, 7.61754]], "positions": [[1.2357, 1.5103, -0.190451], [3.9817, 1.2357, 0.190451], [1.5103, 4.2563, -0.190451], [4.2563, 3.9817, 0.190451], [0.274581, 0.0, 1.904385], [2.471419, 2.746, 1.904385], [1.2357, 1.5103, 3.999222], [3.9817, 1.2357, 3.618319], [1.5103, 4.2563, 3.999222], [4.2563, 3.9817, 3.618319], [-0.274581, 0.0, 5.713155], [3.020581, 2.746, 5.713155], [0.0, 0.0, 0.0], [2.746, 2.746, 0.0], [0.0, 0.0, 3.80877], [2.746, 2.746, 3.80877], [2.746, 0.0, 1.904385], [0.0, 2.746, 1.904385], [2.746, 0.0, 5.713155], [0.0, 2.746, 5.713155]]}, "structure_after_relaxing_A": {"symbols": ["O", "O", "O", "O", "O", "O", "O", "O", "O", "O", "O", "O", "Sb", "Sb", "Sb", "Sb", "Na", "Na", "Na", "Na"], "cell": [[5.492, 0.0, 0.0], [0.0, 5.492, 0.0], [0.0, 0.0, 7.647715]], "positions": [[1.145959, 1.590759, 7.302641], [3.891959, 1.155241, 0.345073], [1.600041, 4.336759, 7.302641], [4.346041, 3.901241, 0.345073], [0.485894, 0.120544, 1.911929], [2.260106, 2.866544, 1.911929], [1.145959, 1.590759, 4.168931], [3.891959, 1.155241, 3.478784], [1.600041, 4.336759, 4.168931], [4.346041, 3.901241, 3.478784], [5.006106, -0.120544, 5.735786], [3.231894, 2.625456, 5.735786], [0.0, -0.0, -0.0], [2.746, 2.746, -0.0], [0.0, -0.0, 3.823857], [2.746, 2.746, 3.823857], [2.788427, -0.193269, 1.911929], [-0.042427, 2.552731, 1.911929], [2.703573, 0.193269, 5.735786], [0.042427, 2.939269, 5.735786]]}}], "superlattice": {"thicknesses_A": {"NaNbO₃": 21.4, "NaSbO₃": 24.9}, "atoms_held": [1, 3, 6, 8, 11, 14, 17, 20, 23, 26, 29, 31, 34, 36, 39, 42, 45, 48, 51, 53, 56, 59, 63, 66, 70, 73, 76, 79, 82, 85, 89, 92, 95, 98, 102, 105, 108, 111, 115, 118], "structure_before_relaxing_A": {"symbols": ["O", "O", "O", "O", "O", "O", "O", "O", "O", "O", "O", "O", "O", "O", "O", "O", "O", "O", "O", "O", "O", "O", "O", "O", "O", "O", "O", "O", "O", "O", "O", "O", "O", "Nb", "Nb", "Nb", "Nb", "Nb", "Nb", "Nb", "Nb", "Nb", "Nb", "Nb", "Na", "Na", "Na", "Na", "Na", "Na", "Na", "Na", "Na", "Na", "Na", "O", "O", "O", "O", "O", "O", "O", "O", "O", "O", "O", "O", "O", "O", "O", "O", "O", "O", "O", "O", "O", "O", "O", "O", "O", "O", "O", "O", "O", "O", "O", "O", "O", "O", "O", "O", "O", "O", "O", "Sb", "Sb", "Sb", "Sb", "Sb", "Sb", "Sb", "Sb", "Sb", "Sb", "Sb", "Sb", "Sb", "Na", "Na", "Na", "Na", "Na", "Na", "Na", "Na", "Na", "Na", "Na", "Na", "Na"], "cell": [[5.492, 0.0, 0.0], [0.0, 5.492, 0.0], [0.0, 0.0, 46.245737]], "positions": [[1.157296, 1.586219, 45.971353], [1.157296, 1.586219, 7.504039], [1.157296, 1.586219, 15.282462], [3.903296, 1.159781, 8.052807], [3.903296, 1.159781, 15.83123], [1.588704, 4.332219, 45.971353], [1.588704, 4.332219, 7.504039], [1.588704, 4.332219, 15.282462], [4.334704, 3.905781, 8.052807], [4.334704, 3.905781, 15.83123], [0.378825, 0.0788, 1.944606], [0.378825, 0.0788, 9.723029], [0.378825, 0.0788, 17.501452], [2.367175, 2.8248, 1.944606], [2.367175, 2.8248, 9.723029], [2.367175, 2.8248, 17.501452], [1.157296, 1.586219, 4.163596], [1.157296, 1.586219, 11.942019], [1.157296, 1.586219, 19.720442], [3.903296, 1.159781, 3.614827], [3.903296, 1.159781, 11.39325], [3.903296, 1.159781, 19.171673], [1.588704, 4.332219, 4.163596], [1.588704, 4.332219, 11.942019], [1.588704, 4.332219, 19.720442], [4.334704, 3.905781, 3.614827], [4.334704, 3.905781, 11.39325], [4.334704, 3.905781, 19.171673], [5.113175, 5.4132, 5.833817], [5.113175, 5.4132, 13.61224], [3.124825, 2.6672, 5.833817], [3.124825, 2.6672, 13.61224], [3.124825, 2.6672, 21.390663], [-0.0, -0.0, -0.0], [-0.0, -0.0, 7.778423], [-0.0, -0.0, 15.556846], [2.746, 2.746, 7.778423], [2.746, 2.746, 15.556846], [-0.0, -0.0, 3.889212], [-0.0, -0.0, 11.667635], [-0.0, -0.0, 19.446058], [2.746, 2.746, 3.889212], [2.746, 2.746, 11.667635], [2.746, 2.746, 19.446058], [2.76363, 5.35405, 1.944606], [2.76363, 5.35405, 9.723029], [2.76363, 5.35405, 17.501452], [5.47437, 2.60805, 1.944606], [5.47437, 2.60805, 9.723029], [5.47437, 2.60805, 17.501452], [2.72837, 0.13795, 5.833817], [2.72837, 0.13795, 13.61224], [0.01763, 2.88395, 5.833817], [0.01763, 2.88395, 13.61224], [0.01763, 2.88395, 21.390663], [1.145959, 1.590759, 22.957518], [1.145959, 1.590759, 30.605233], [1.145959, 1.590759, 38.252948], [3.891959, 1.155241, 23.647665], [3.891959, 1.155241, 31.29538], [3.891959, 1.155241, 38.943095], [3.891959, 1.155241, 0.345073], [1.600041, 4.336759, 22.957518], [1.600041, 4.336759, 30.605233], [1.600041, 4.336759, 38.252948], [4.346041, 3.901241, 23.647665], [4.346041, 3.901241, 31.29538], [4.346041, 3.901241, 38.943095], [4.346041, 3.901241, 0.345073], [0.485894, 0.120544, 25.214521], [0.485894, 0.120544, 32.862236], [0.485894, 0.120544, 40.509951], [2.260106, 2.866544, 25.214521], [2.260106, 2.866544, 32.862236], [2.260106, 2.866544, 40.509951], [1.145959, 1.590759, 27.471523], [1.145959, 1.590759, 35.119238], [1.145959, 1.590759, 42.766953], [3.891959, 1.155241, 26.781376], [3.891959, 1.155241, 34.429091], [3.891959, 1.155241, 42.076806], [1.600041, 4.336759, 27.471523], [1.600041, 4.336759, 35.119238], [1.600041, 4.336759, 42.766953], [4.346041, 3.901241, 26.781376], [4.346041, 3.901241, 34.429091], [4.346041, 3.901241, 42.076806], [5.006106, 5.371456, 21.390663], [5.006106, 5.371456, 29.038378], [5.006106, 5.371456, 36.686093], [5.006106, 5.371456, 44.333808], [3.231894, 2.625456, 29.038378], [3.231894, 2.625456, 36.686093], [3.231894, 2.625456, 44.333808], [0.0, 0.0, 23.302592], [0.0, 0.0, 30.950307], [0.0, 0.0, 38.598022], [2.746, 2.746, 23.302592], [2.746, 2.746, 30.950307], [2.746, 2.746, 38.598022], [2.746, 2.746, 0.0], [0.0, 0.0, 27.126449], [0.0, 0.0, 34.774164], [0.0, 0.0, 42.421879], [2.746, 2.746, 27.126449], [2.746, 2.746, 34.774164], [2.746, 2.746, 42.421879], [2.788427, 5.298731, 25.214521], [2.788427, 5.298731, 32.862236], [2.788427, 5.298731, 40.509951], [5.449573, 2.552731, 25.214521], [5.449573, 2.552731, 32.862236], [5.449573, 2.552731, 40.509951], [2.703573, 0.193269, 21.390663], [2.703573, 0.193269, 29.038378], [2.703573, 0.193269, 36.686093], [2.703573, 0.193269, 44.333808], [0.042427, 2.939269, 29.038378], [0.042427, 2.939269, 36.686093], [0.042427, 2.939269, 44.333808]]}, "structure_after_relaxing_A": {"symbols": ["O", "O", "O", "O", "O", "O", "O", "O", "O", "O", "O", "O", "O", "O", "O", "O", "O", "O", "O", "O", "O", "O", "O", "O", "O", "O", "O", "O", "O", "O", "O", "O", "O", "Nb", "Nb", "Nb", "Nb", "Nb", "Nb", "Nb", "Nb", "Nb", "Nb", "Nb", "Na", "Na", "Na", "Na", "Na", "Na", "Na", "Na", "Na", "Na", "Na", "O", "O", "O", "O", "O", "O", "O", "O", "O", "O", "O", "O", "O", "O", "O", "O", "O", "O", "O", "O", "O", "O", "O", "O", "O", "O", "O", "O", "O", "O", "O", "O", "O", "O", "O", "O", "O", "O", "O", "Sb", "Sb", "Sb", "Sb", "Sb", "Sb", "Sb", "Sb", "Sb", "Sb", "Sb", "Sb", "Sb", "Na", "Na", "Na", "Na", "Na", "Na", "Na", "Na", "Na", "Na", "Na", "Na", "Na"], "cell": [[5.492, 0.0, 0.0], [0.0, 5.492, 0.0], [0.0, 0.0, 46.245737]], "positions": [[1.185285, 1.568171, 45.981181], [1.157296, 1.586219, 7.504039], [1.157256, 1.587472, 15.282397], [3.903296, 1.159781, 8.052807], [3.902691, 1.160337, 15.82929], [1.570122, 4.312207, 45.975908], [1.588704, 4.332219, 7.504039], [1.588958, 4.333469, 15.282575], [4.334704, 3.905781, 8.052807], [4.335744, 3.906358, 15.829653], [0.380321, 0.072151, 1.952491], [0.378825, 0.0788, 9.723029], [0.376311, 0.081755, 17.500982], [2.345727, 2.832058, 1.947779], [2.367175, 2.8248, 9.723029], [2.369669, 2.827326, 17.500782], [1.16084, 1.584632, 4.168492], [1.157296, 1.586219, 11.942019], [1.160799, 1.587531, 19.698498], [3.909407, 1.16415, 3.621988], [3.903296, 1.159781, 11.39325], [3.905769, 1.167759, 19.159884], [1.589765, 4.331977, 4.171843], [1.588704, 4.332219, 11.942019], [1.58413, 4.332844, 19.698623], [4.335773, 3.907809, 3.627276], [4.334704, 3.905781, 11.39325], [4.331359, 3.914701, 19.159242], [5.111566, 5.41415, 5.838458], [5.113175, 5.4132, 13.61224], [3.122681, 2.666338, 5.829949], [3.124825, 2.6672, 13.61224], [3.151913, 2.663802, 21.382742], [0.001017, 0.00762, 0.016991], [0.0, 0.0, 7.778423], [-0.000333, 0.001167, 15.555842], [2.746, 2.746, 7.778423], [2.746616, 2.747155, 15.556184], [0.00254, 4.8e-05, 3.89505], [0.0, 0.0, 11.667635], [0.001339, 0.006986, 19.441078], [2.746126, 2.747281, 3.888592], [2.746, 2.746, 11.667635], [2.750767, 2.752004, 19.440409], [2.769855, 5.357434, 1.95745], [2.76363, 5.35405, 9.723029], [2.762226, 5.356986, 17.500995], [5.466366, 2.60943, 1.958509], [5.47437, 2.60805, 9.723029], [5.477577, 2.611378, 17.501601], [2.729489, 0.139773, 5.835788], [2.72837, 0.13795, 13.61224], [0.016844, 2.883518, 5.833707], [0.01763, 2.88395, 13.61224], [0.031816, 2.906556, 21.359894], [1.142472, 1.591439, 22.9561], [1.145959, 1.590759, 30.605233], [1.14613, 1.590861, 38.252909], [3.88572, 1.143504, 23.636918], [3.891959, 1.155241, 31.29538], [3.893101, 1.155273, 38.943887], [3.925534, 1.192122, 0.32046], [1.603183, 4.33711, 22.956046], [1.600041, 4.336759, 30.605233], [1.600649, 4.336761, 38.251406], [4.351445, 3.889679, 23.63749], [4.346041, 3.901241, 31.29538], [4.347026, 3.901604, 38.943654], [4.310587, 3.934129, 0.317331], [0.48556, 0.119504, 25.216311], [0.485894, 0.120544, 32.862236], [0.489058, 0.118529, 40.507368], [2.259651, 2.86513, 25.216408], [2.260106, 2.866544, 32.862236], [2.260899, 2.868816, 40.510379], [1.145843, 1.588989, 27.473222], [1.145959, 1.590759, 35.119238], [1.149125, 1.590467, 42.765737], [3.891489, 1.153645, 26.780717], [3.891959, 1.155241, 34.429091], [3.890124, 1.15124, 42.078388], [1.599642, 4.334958, 27.473242], [1.600041, 4.336759, 35.119238], [1.602168, 4.333663, 42.774299], [4.34616, 3.899604, 26.780861], [4.346041, 3.901241, 34.429091], [4.348601, 3.895046, 42.083058], [5.084829, 5.409398, 21.383408], [5.005338, 5.37057, 29.038946], [5.006106, 5.371456, 36.686093], [5.080466, 5.413864, 44.329529], [3.232257, 2.624463, 29.038862], [3.231894, 2.625456, 36.686093], [3.222694, 2.63639, 44.34044], [0.000239, -0.006467, 23.305628], [0.0, 0.0, 30.950307], [0.000591, -0.000152, 38.596103], [2.745763, 2.739366, 23.305911], [2.746, 2.746, 30.950307], [2.746441, 2.746088, 38.598999], [2.748433, 2.753588, 0.016624], [-0.000268, -0.00137, 27.127469], [0.0, 0.0, 34.774164], [0.001236, -0.003187, 42.414363], [2.745837, 2.744584, 27.127386], [2.746, 2.746, 34.774164], [2.747827, 2.742111, 42.424012], [2.787855, 5.29641, 25.211642], [2.788427, 5.298731, 32.862236], [2.789975, 5.297364, 40.51059], [5.450267, 2.550422, 25.21168], [5.449573, 2.552731, 32.862236], [5.451192, 2.553209, 40.511357], [2.715962, 0.159125, 21.359407], [2.703384, 0.192561, 29.038072], [2.703573, 0.193269, 36.686093], [2.720002, 0.168976, 44.352153], [0.042254, 2.938457, 29.038325], [0.042427, 2.939269, 36.686093], [0.045379, 2.914964, 44.350624]]}}, "run_times": ["r²SCAN relaxation of a strained layer in the DFT code, 4 runs (20 atoms): 21 to 47 s each on 16 vCPUs (AMD EPYC, Intel Xeon).", "r²SCAN bands and permittivity of a strained layer in the DFT code, 2 runs (20 atoms): 62 to 157 s each on 16 vCPUs (AMD EPYC, Intel Xeon).", "r²SCAN, HSE06, dielectric-dependent hybrid and spin–orbit levels of a strained layer in the DFT code, 2 runs (20 atoms): 77 to 107 s each on 16 vCPUs (AMD EPYC).", "r²SCAN relaxation of the superlattice (120 atoms): 262 s on 16 vCPUs (Intel Xeon)."]}